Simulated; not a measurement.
{"formula": "Na2Ti3O7", "space_group": "P2_1/m", "property": "relaxed structure and ground state", "method": {"name": "BLYP", "program": "dft", "in_general": "The crystal is relaxed with density functional theory in a plane-wave PAW code, using BLYP, a GGA functional, with spin. DFT starts from a learned potential's guess (PET-MAD or PET-OMat) where that lies near the starting structure, and from the starting structure too where the guess goes far. A few collinear magnetic orders are tried wherever a moment survives, and the relaxation keeps the starting symmetry unless such an order lowers it. All this is at 0 K, for perfectly ordered crystals, without zero-point energy, spin–orbit coupling, a Hubbard U or long-range dispersion forces."}, "values": {"volume_Å3_per_atom": 12.76, "density_g_per_cm3": 3.27, "formation_energy_eV_per_atom": -2.912, "band_gap_eV": 2.95, "least_direct_gap_eV": 2.98, "magnetic_order": "none"}, "structure": {"cell": {"a": 8.74, "b": 3.824, "c": 9.365, "beta": 101.95}, "sites": [["Na", "2e", 0.003, 0.25, 0.1543], ["Na", "2e", 0.1819, 0.25, 0.6053], ["Ti", "2e", 0.5332, 0.25, 0.2782], ["Ti", "2e", 0.6487, 0.25, 0.984], ["Ti", "2e", 0.7464, 0.25, 0.6698], ["O", "2e", 0.3085, 0.25, 0.32], ["O", "2e", 0.4154, 0.25, 0.0456], ["O", "2e", 0.513, 0.25, 0.7518], ["O", "2e", 0.6565, 0.25, 0.4577], ["O", "2e", 0.7188, 0.25, 0.1849], ["O", "2e", 0.8232, 0.25, 0.9094], ["O", "2e", 0.9421, 0.25, 0.659]], "relaxed_in": "BLYP", "starting_structure": "a measured one from the Crystallography Open Database", "before_relaxation": {"space_group": "P2_1/m", "cell": {"a": 8.571, "b": 3.804, "c": 9.135, "beta": 101.57}, "sites": [["Na", "2e", 0.008, 0.25, 0.154], ["Na", "2e", 0.182, 0.25, 0.595], ["Ti", "2e", 0.5278, 0.25, 0.2806], ["Ti", "2e", 0.642, 0.25, 0.9811], ["Ti", "2e", 0.7467, 0.25, 0.673], ["O", "2e", 0.291, 0.25, 0.313], ["O", "2e", 0.405, 0.25, 0.031], ["O", "2e", 0.497, 0.25, 0.745], ["O", "2e", 0.64, 0.25, 0.473], ["O", "2e", 0.721, 0.25, 0.195], ["O", "2e", 0.814, 0.25, 0.885], ["O", "2e", 0.938, 0.25, 0.645]]}}, "measured": ["Measured at an unlisted temperature: a = 8.571 Å, b = 3.804 Å, c = 9.135 Å and β = 101.57° (Andersson and Wadsley, Acta Crystallographica 14, 1245, 1961; COD 2310331). The relaxed volume is 4.9% larger. In the measured cell, the relaxed fractional coordinates put every atom within 0.23 Å of its measured place. One O atom's nearest neighbours in the measured crystal include Ti at 1.91 Å, and in the relaxed one those two lie 2.20 Å apart."], "notes_on_the_results": {"notes": ["Relaxed Na₂Ti₃O₇: space group P2_1/m, 24 atoms in the primitive cell, 12.76 Å³ per atom, 3.27 g/cm³", "Neighbours: Na1 has 7 O at 2.50 to 2.80 Å. Na2 has 9 O at 2.25 to 3.14 Å and 2 Ti at 3.15 Å. Ti1 and Ti2 have 6 O at 1.80 to 2.25 Å [TiO₆ octahedron, uneven bonds, angles 78 to 105°]. Ti3 has 6 O (1 at 1.73 and 5 at 1.98 to 2.32 Å) [TiO₆ octahedron, uneven bonds, angles 75 to 105°]. O1 has 3 Ti (2 at 1.98 and 1 at 2.08 Å) and 1 Na at 2.80 Å. O2 has 4 Ti (2 at 2.00, 1 at 2.21 and 1 at 2.23 Å). O3 has 4 Ti (2 at 1.96, 1 at 2.25 and 1 at 2.32 Å, the nearest two 154° apart). O4 has 2 Ti at 1.80 and 1.98 Å (167° apart) and 2 Na at 2.52 Å. O5 has 2 Ti at 1.85 and 2.00 Å (108° apart) and 3 Na (1 at 2.56 and 2 at 2.75 Å). O6 has 2 Ti at 1.80 and 2.20 Å (107° apart) and 3 Na (1 at 2.50 and 2 at 2.59 Å). O7 has 1 Ti at 1.73 Å and 5 Na (1 at 2.25, 2 at 2.57 and 2 at 3.14 Å). The shortest Na–Ti distance is 3.11 Å, Ti–Ti 3.12 Å and Na–Na 3.46 Å.", "DFT ends in this structure both from the starting structure and from a learned potential's guess.", "Formation energy: −2.912 eV per atom, from bcc Na (space group Im-3m), hcp Ti (space group P6_3/mmc) and O₂ molecules.", "Magnetism: no moments survive from a start with parallel spins.", "Band gap (BLYP): 2.95 eV, indirect, from Γ to the zone-boundary point k = (0, 0, 0.5). The least direct gap is 2.98 eV, at Γ. Here k is in the reciprocal axes of the conventional cell."]}, "run_times": {"this_calculation": ["The learned potential PET-MAD, first guess at the structure, which DFT may not use (24 atoms): 17 s on 4 vCPUs (Intel Xeon).", "BLYP single point, 3 runs (24 atoms): from 9 s (120 k-points) to 21 s (36 k-points, spin-polarised) on 4 vCPUs (AMD EPYC), summing to 45 s.", "BLYP relaxation (24 atoms, 36 k-points, 15 steps): 31 s on 16 vCPUs (AMD EPYC).", "BLYP relaxation (24 atoms, 30 k-points, 8 steps): 35 s on 4 vCPUs (AMD EPYC).", "BLYP single point with band energies, 2 runs (24 atoms, 30 k-points): 6 s (bands at 53 k-points) and 7 s (bands at 88 k-points) on 16 vCPUs (AMD EPYC).", "BLYP single point with band energies (24 atoms, 30 k-points, bands at 27 k-points): 9 s on 4 vCPUs (AMD EPYC).", "Together these used 19 vCPU-minutes."]}}